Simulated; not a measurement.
{"formula": "Pr5Si4", "space_group": "P4_12_12", "property": "plasma frequency and Fermi velocity", "method": {"name": "r²SCAN", "program": "Our DFT code and BoltzTraP2 26.3.1", "known_error": "In our tests on 28 metals, its plasma frequencies missed the measured ones by 13% in the median and were mostly too high, most of all in the magnets Fe and FeSn, at 1.7 and 2.6 times the measured."}, "notes": ["BoltzTraP2 interpolated the bands from 405 irreducible k-points. The sums over the Fermi surface are at 300 K, without spin–orbit coupling. The plasma frequency is Drude's, unscreened. All electrons are taken to have one mean free path λ, which isn't calculated. Correlations that make electrons heavier are left out.", "These are the figures of the magnetic order that is given, and can change much with that order.", "The remaining notes are on the crystal's structure and ground state.", "Pr is calculated as trivalent, with its 4f electrons held in the core, so their moment and levels are left out. Its PAW file is pslibrary's, regenerated with an added f projector that was set by agreement with VASP."], "caution": "The crystal's structure or ground state is in some doubt; see the notes after the results.", "structure": {"cell": {"a": 7.959, "c": 15.393}, "sites": [["Pr", "4a", 0.191, 0.191, 0], ["Pr", "8b", 0.0103, 0.6215, 0.6977], ["Pr", "8b", 0.0204, 0.1272, 0.6249], ["Si", "8b", 0.0781, 0.2887, 0.809], ["Si", "8b", 0.169, 0.803, 0.9532]], "relaxed_in": "r²SCAN", "starting_structure": "a measured one from the Crystallography Open Database"}, "values": {"plasma_frequency_eV": 1.29, "rms_fermi_velocity_1e5_m_per_s": 1.61, "resistivity_times_mean_free_path_1e-16_ohm_m2": 51.5, "lowest_plasma_frequency_eV": 1.26, "highest_plasma_frequency_eV": 1.35, "resistivity_times_mean_free_path_along_best_axis_1e-16_ohm_m2": 48.1, "resistivity_times_mean_free_path_along_worst_axis_1e-16_ohm_m2": 53.4, "spin_polarisation_of_current_percent": 38}, "ground_state": {"method": "r²SCAN", "program": "our DFT code", "energy_above_hull_meV_per_atom": 0, "magnetic_order_without_4f_moments": "ferromagnetic"}, "notes_on_the_results": {"notes": ["The plasma frequency is 1.26 eV in the ab plane and 1.35 along c, with a root mean square of 1.29.", "The resistivity times λ is 53.4 × 10⁻¹⁶ Ω m² in the ab plane and 48.1 along c, with a harmonic mean of 51.5.", "The mean plasma frequency is 1.07 eV for the majority spin and 0.72 eV for the minority spin, which add in squares. In these sums the two spins have 0.43 and 0.24 states per eV and atom, with root-mean-square velocities of 1.66 and 1.51 × 10⁵ m/s. With one relaxation time, the current's spin polarisation is 38%, in favour of the majority spin.", "The remaining notes are on the crystal's structure and ground state.", "DFT often gives a metal weak moments, outside its 4f shells, that the real one lacks, so this one's may not be real. In the real crystal, ordered 4f spins can induce such weak moments, and set their order."]}, "run_times": {"this_property": ["Our DFT code, r²SCAN single point with band energies, 10 runs (36 atoms, 128 k-points, spin-polarised): from 2.1 min (bands at 32 k-points) to 12 min (bands at 320 k-points) on 16 vCPUs (AMD EPYC), summing to 74 min.", "BoltzTraP2, band interpolation and Boltzmann transport, 5 runs (36 atoms, 34 bands): from 3 s (16 irreducible k-points) to 7 s (405 irreducible k-points) on 4 vCPUs (Intel Xeon), summing to 22 s.", "Together these used 20 vCPU-hours."]}}